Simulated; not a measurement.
{"formula": "Ca3Zn3Al", "space_group": "Cmcm", "property": "orbital make-up of the electronic states", "method": {"name": "r²SCAN, with Löwdin's projections of the states", "program": "our DFT code", "known_error": "In our tests on 61 crystals, our DFT code and VASP agreed within 0.05 eV on a centre and 1 point on a share nine times in ten, but another choice of orbitals often changes a share by 10 to 60% of itself, and typically moves a centre by 0.1 eV, or by 0.3 for an early metal's d and 0.7 for a metal's p."}, "notes": ["Our DFT code projects the states on free atoms' orbitals, made orthogonal by Löwdin's method, and our own script averages over energy, so counts and shares are approximate.", "A shell's centre is the mean energy of the middle 80% of its filled states, over all its element's atoms, and its marks are the means around their 10% and 90% points. Its count includes its share of the bonds, so a formally empty shell has one too.", "In our tests against measurement (in arXiv:1505.05245 and arXiv:2007.11150), r²SCAN put the d states of Zn and Cd 1.6 to 3.2 eV too high.", "Energies are from the Fermi level, and states are counted down to −17 eV. A shell may have gaps between its marks, so its centre is a mean and needn't be a level. Weight in a distant band can pull a mark far out, and the centre too.", "Densities of states are of both spins, and are converged to about 5%, except beside narrow peaks and in dips. Those at the Fermi level are averaged over about 0.1 eV, so beside a steep edge they take in its tail.", "The empty d shell of Ca is projected on for the shares, and not for the counts.", "The d shell of Ca is wide enough to take in part of the neighbours' states, so its weight at the Fermi level can be too high."], "caution": "Some of these results are doubtful; see the notes after them.", "values": {"filled_shells": {"Zn 3d": {"electrons_per_atom": 10.0, "centre_eV": -7.41, "lower_mark_eV": -7.7, "upper_mark_eV": -7.1}, "Al 3p": {"electrons_per_atom": 3.7, "centre_eV": -1.98, "lower_mark_eV": -5.5, "upper_mark_eV": -0.4}}, "states_at_the_fermi_level_per_eV_per_atom": 0.52, "mean_states_per_eV_per_atom_in_ranges_from_the_fermi_level": {"−1.5 to 0 eV": 0.5, "−0.3 to 0 eV": 0.49, "0 to 0.3 eV": 0.48, "0 to 1.5 eV": 0.61}, "shares_at_the_fermi_level_percent": {"Ca 3d": 46, "Al 3p": 13, "Zn 3d": 1, "the rest": 40}, "states_at_the_fermi_level_per_eV_per_atom_of_its_element": {"Ca 3d": 0.56, "Zn 3d": 0.008, "Al 3p": 0.47}}, "structure": {"cell": {"a": 4.396, "b": 10.877, "c": 13.914}, "sites": [["Ca", "4c", 0, 0.0128, 0.25], ["Ca", "8f", 0, 0.2766, 0.6048], ["Zn", "4c", 0, 0.314, 0.25], ["Zn", "8f", 0, 0.4359, 0.089], ["Al", "4a", 0, 0, 0]], "relaxed_in": "r²SCAN", "starting_structure": "a guess, made by putting other elements into another crystal's structure, and relaxing or resizing it with learned potentials"}, "ground_state": {"method": "r²SCAN", "program": "our DFT code", "energy_above_hull_meV_per_atom": 2, "magnetic_order": "none"}, "notes_on_the_results": {"notes": ["Within 1.5 eV of the Fermi level the density of states, per eV and atom and averaged over about 0.1 eV, is highest (0.74) at +0.60 eV. Within 1.5 eV of the Fermi level it is lowest (0.39) at the lower end of that range.", "The rest of the states lies in shells that aren't named, such as most elements' outer s, or in no orbital, as between the atoms. At the Fermi level it is so large that the named shells are a poor description. Most metals' empty p shells aren't projected on, so their neighbours' counts and shares take in part of that weight.", "The remaining notes are on the crystal's structure and ground state.", "Learned potentials relaxed some other structures of this formula and put them higher, and DFT didn't calculate them, so one may still be lower."]}, "run_times": {"this_property": ["Our DFT code, r²SCAN single point with density of states, 2 runs (14 atoms, 243 k-points, 1,280-point k-mesh for the density of states): 41 to 46 s each on 16 vCPUs (AMD EPYC).", "Of these, the runs added for the analysis of the shells (methods run: r²SCAN) used 12 vCPU-minutes.", "Of these, the runs added for the analysis of the Fermi level (methods run: r²SCAN) used 11 vCPU-minutes.", "A calculation may also rest on runs that weren't added for it."]}}